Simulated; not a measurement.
{"formula": "Mn5Al8", "space_group": "R3m", "property": "magnetic moments under pressure", "method": {"name": "r²SCAN, from cells of slightly less and more volume with the shape and atoms relaxed, at 0 K", "program": "dft", "known_error": "In our tests of r²SCAN on three strongly magnetic metals, the net moment's fall with pressure was within 12% of the measured one in two of them, but three times too small in YFe₂, and in 29 crystals whose d ln m/d ln V was 1 or more, another meta-GGA found no magnetic order in half, and typically differed by a factor of two in the rest."}, "notes": ["r²SCAN can give V, Cr or Mn moments that are too large, or that the real metal lacks, and may then make it far too soft. In one test, on ten metals in which a third or more of the atoms were of those elements and had at least 1 μB, three bulk moduli were 24 to 43% below the measured ones, and the rest within 18%.", "The remaining notes are on the crystal's structure and ground state.", "A real form can lie above another if it is made at high pressure or temperature. DFT can also misrank two forms, as r²SCAN puts rutile above anatase, and hcp Co above bcc.", "r²SCAN can give a metal moments that are too large, or that the real one lacks, and can choose the wrong order.", "r²SCAN's large moments on Mn made several metals' volumes over 5% too large in our tests."], "caution": "The crystal's structure or ground state is in some doubt; see the notes after the results.", "structure": {"cell": {"a": 12.851, "c": 7.891}, "sites": [["Mn", "3a", 0, 0, 0], ["Mn", "9b", 0.0784, 0.9216, 0.77], ["Mn", "9b", 0.1162, 0.8838, 0.1019], ["Mn", "9b", 0.2153, 0.7847, 0.6256], ["Al", "3a", 0, 0, 0.536], ["Al", "9b", 0.1175, 0.8825, 0.4488], ["Al", "9b", 0.2152, 0.7848, 0.2704], ["Al", "9b", 0.2613, 0.7387, 0.9252], ["Al", "18c", 0.0009, 0.3766, 0.5301]], "relaxed_in": "r²SCAN", "starting_structure": "a calculated one from the Materials Project"}, "values": {"log_moment_slope_with_log_volume": 1.34, "hydrostatic_bulk_modulus_GPa": 86.5}, "ground_state": {"method": "r²SCAN", "program": "dft", "energy_above_hull_meV_per_atom": 107, "magnetic_order": "ferrimagnetic"}, "notes_on_the_results": {"notes": ["With 2% less and more volume (steps of 0.02 in ln V), and the shape and atoms relaxed, in the same magnetic order, the pressure changes by +1.80 and −1.66 GPa, which is a bulk modulus of 86.5 GPa. Each 1% of volume changes a by 0.33% and c by 0.35%.", "The integral of the spin density's size, which is 1.32 μB per atom, changes by −2.76% when squeezed and by +2.61% when stretched, so d ln m/d ln V is 1.34. The net moment changes by −0.011 and +0.013 μB per formula unit.", "The remaining notes are on the crystal's structure and ground state.", "Another structure of this formula, one built by analogy with a form of Fe₅Al₈, in space group I-43m, lies 95 meV per atom below the crystal.", "A non-collinear magnetic order, of which none was calculated, is likely to be lower.", "In its magnetic order, a distortion strains the crystal by up to 0.8% and shifts atoms by up to 0.05 Å, which is averaged out in the structure that is given."]}, "run_times": {"this_property": ["r²SCAN relaxation in a fixed cell, 7 runs (26 atoms, 256 k-points, spin-polarised): from 2.9 min (2 steps) to 19 min (5 steps) on 16 vCPUs, summing to 92 min."]}}